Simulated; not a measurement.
{"formula": "Sr2Pt", "space_group": "Pnnm", "property": "Bader charges", "method": {"name": "r²SCAN, with Bader's analysis of the density", "program": "our DFT code", "known_error": "In our tests on over 100 crystals, our DFT code's and VASP's mean charges of an element differed by 0.01 e in the median, and by about 0.3 e at most, in perchlorates, where our DFT code's match a calculation with all the electrons."}, "notes": ["A Bader charge is not an oxidation state: in a salt it's usually smaller, and in an alloy it also counts how the atoms share the space.", "Our own script averages the atoms' charges, and gives any maximum of the density on a bond between two like atoms of a non-metal or metalloid to those atoms.", "Electrons between the atoms, as in an electride, count as an atom's unless the density has a maximum there.", "The values leave out spin–orbit coupling."], "values": {"mean_charges_e": {"Sr": 1.17, "Pt": -2.33}, "mean_basin_volumes_Å3": {"Sr": 28.1, "Pt": 57.0}}, "structure": {"cell": {"a": 7.066, "b": 7.149, "c": 4.477}, "sites": [["Sr", "4g", 0.2764, 0.3221, 0], ["Pt", "2a", 0, 0, 0]], "relaxed_in": "r²SCAN", "starting_structure": "a calculated one from the Alexandria database"}, "ground_state": {"method": "r²SCAN", "program": "our DFT code", "energy_above_hull_meV_per_atom": 12, "magnetic_order": "none"}, "notes_on_the_results": {"notes": ["The remaining notes are on the crystal's structure and ground state.", "The crystal lies 12 meV per atom above another structure of this formula, one from Alexandria in space group Fm-3m."]}, "run_times": {"this_property": ["Our DFT code, r²SCAN single point with Bader charges (6 atoms, 400 k-points): 23 s on 4 vCPUs (AMD EPYC)."]}}